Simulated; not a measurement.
{"formula": "La2Rh4Ga3", "space_group": "Cmce", "property": "relaxed structure and formation energy", "method": {"name": "r²SCAN", "program": "dft", "known_error": "On alloys and other crystals with few anions or none in our tests, it missed measured formation enthalpies by 0.05 eV per atom and volumes by 1.5% on average. Its competing phases and elements may have used any of our builds. Put on one zero, their energies agreed within 0.13 meV per atom in nine of ten, but about one magnetic run in fifty ended in another state."}, "notes": ["A learned potential took the relaxation's first steps, and DFT finished it. No distortion of lower symmetry was looked for, except any that an order of spins or orbitals brings, so the crystal may be unstable against one.", "The hull is built from a list of measured and predicted phases of these elements, in the same method. Most of those were relaxed by a learned potential and then loosely by DFT, which in a few left the potential's cell as it was.", "In our tests the cohesive energies of 22 transition metals missed by 0.4 eV per atom on average, and a compound carries its elements' errors in proportion.", "The states at the Fermi level are averaged over about 0.1 eV.", "A label such as Rh1 counts that element's sites, in the structure's order.", "The formation energy is relative to double hcp La, fcc Rh and α-Ga.", "Our list of phases has no other structure of this formula, so none was compared."], "structure": {"cell": {"a": 5.709, "b": 15.808, "c": 7.244}, "sites": [["La", "8f", 0, 0.1084, 0.4209], ["Rh", "8e", 0.25, 0.4312, 0.25], ["Rh", "8f", 0, 0.1794, 0.0217], ["Ga", "4a", 0, 0, 0], ["Ga", "8e", 0.25, 0.2714, 0.25]], "relaxed_in": "r²SCAN", "before_relaxation": {"source": "a calculated one from the Open Quantum Materials Database", "space_group": "Cmce", "cell": {"a": 5.755, "b": 15.837, "c": 7.314}, "sites": [["La", "8f", 0, 0.1085, 0.4197], ["Rh", "8e", 0.25, 0.4324, 0.25], ["Rh", "8f", 0, 0.1785, 0.0228], ["Ga", "4a", 0, 0, 0], ["Ga", "8e", 0.25, 0.2716, 0.25]]}}, "values": {"formation_energy_eV_per_atom": -0.87, "energy_above_hull_meV_per_atom": 16, "cohesive_energy_eV_per_atom": 5.11, "band_gap_eV": 0.0, "states_at_fermi_level_per_eV_per_atom": 0.4, "unenhanced_sommerfeld_coefficient_mJ_per_K2_per_mol_of_atoms": 0.94, "density_g_per_cm3": 9.13, "volume_Å3_per_atom": 18.16, "magnetic_order": "none", "dimensions_of_bonding": 3, "is_polar": false, "nearest_neighbours_Å": {"Rh–Ga": 2.53, "La–Rh": 2.85}, "neighbours": {"La": "8 Rh at 2.85 to 3.43 Å, 7 Ga at 3.19 to 3.50 Å and 3 La (1 at 3.61 and 2 at 3.78 Å)", "Rh1": "3 Ga (1 at 2.53 and 2 at 2.55 Å), 4 La (2 at 2.85 and 2 at 3.38 Å) and 4 Rh (2 at 2.85 and 2 at 2.99 Å)", "Rh2": "5 Ga (2 at 2.55, 2 at 2.62 and 1 at 2.84 Å), 2 Rh at 2.99 Å and 4 La (3 at 3.10 and 1 at 3.43 Å)", "Ga1": "6 Rh (4 at 2.55 and 2 at 2.84 Å) and 6 La (4 at 3.38 and 2 at 3.50 Å) [icosahedron]", "Ga2": "5 Rh (1 at 2.53, 2 at 2.55 and 2 at 2.62 Å), 2 Ga at 2.85 Å and 4 La (2 at 3.19 and 2 at 3.37 Å)"}, "lowest_mixture_of_other_formulas": [{"formula": "LaRh2Ga2", "space_group": "I4/mmm", "share_of_atoms": 0.556, "formation_energy_eV_per_atom": -0.9, "structure_is_from": "OQMD"}, {"formula": "La2Rh3Ga", "space_group": "R-3m", "share_of_atoms": 0.222, "formation_energy_eV_per_atom": -0.864, "structure_is_from": "Alexandria"}, {"formula": "LaRh3Ga2", "space_group": "P6/mmm", "share_of_atoms": 0.222, "formation_energy_eV_per_atom": -0.872, "structure_is_from": "the Materials Project"}], "energy_above_that_mixture_meV_per_atom": 16}, "notes_on_the_results": {"notes": ["The relaxed crystal is itself among the listed phases, one from OQMD.", "No lower state came from starting with parallel spins."]}, "run_times": {"relaxation_and_ground_state": ["The learned potential PET-MAD, first guess at the structure, which DFT may not use (18 atoms): 16 s on 4 vCPUs (AMD EPYC).", "r²SCAN single point, 2 runs (18 atoms): 21 s (120 k-points, light settings) and 30 s (36 k-points, spin-polarised) on 4 vCPUs (Intel Xeon).", "r²SCAN single point, 3 runs (18 atoms): from 10 s to 17 s (both of those: 120 k-points, spin-polarised, light settings) on 16 vCPUs, summing to 39 s.", "r²SCAN relaxation (18 atoms, 120 k-points, 5 steps): 11 s on 16 vCPUs (AMD EPYC).", "r²SCAN single point with band energies (18 atoms, 144 k-points, bands at 134 k-points): 30 s on 16 vCPUs (Intel Xeon).", "Together these used 26 vCPU-minutes."]}}